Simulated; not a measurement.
{"property": "adsorption energy", "adsorbate": "CF4", "adsorbate_name": "carbon tetrafluoride", "adsorbate_formula": "CF4", "surface": "bare Al(111)", "series": ["Adsorption of the fluoromethanes on bare Al(111), changing the number of F", "Adsorption of the fluorocarbons on bare Al(111), changing the carbon frame", "Adsorption of compounds of C on bare Al(111), changing the ligands", "Adsorption of CF4 on the close-packed faces of bare metals, changing the metal"], "definition": "The energy of the slab with one adsorbate, less those of the relaxed clean slab and the free adsorbate, so that a negative one means binding. It has no zero-point, thermal or spin–orbit term.", "method": "Plane-wave PAW DFT, with a dipole correction and Gaussian smearing of 0.2 eV, extrapolated to none. r²SCAN+rVV10 relaxed the slabs at a cutoff of 570 eV with a shifted 2×2 mesh, and their energies are single points with a Γ-centred 3×3 mesh. rev-vdW-DF2 and vdW-DF2 each relaxed the lowest structure and its references again, with no search of its own (so a looser form may be lower in it) and with the slab scaled to its own lattice, at 510 eV (570 for vdW-DF2). The free adsorbate is in a box, at Γ with 0.01 eV of smearing. The DFT code's cutoffs are the middle of a smooth edge, and its single points have its search for lower electronic states. The slab's runs have no spin.", "slab": "The slab was cut from the bulk crystal, with 4 atomic layers. The lowest 2 are held at the bulk's places. Its cell has 64 Al, and one adsorbate on one side, which is 0.91 per nm².", "search": "The learned potential PET-MAD with D3 and another learned potential proposed poses from 208 starts and 48 further moves. DFT took a few steps in 10 trials, and went on to relax 4. The search was for the whole molecule, and didn't look for its reactions, whose products may lie much lower. Starts were put in contact, so a barrier may lie between the gas and a structure here.", "known_errors": "Against 16 measured energies of NH₃ and small organic molecules on Cu, Ag, Au and Pt, r²SCAN+rVV10 failed our check. It missed them by 0.22 eV on average (31% of their mean), always binding too strongly, and changes between like cases by 0.22 eV (42%). The other methods' errors in the energies were 11% in rev-vdW-DF2, 34% in vdW-DF2 and 55% in RPBE (4 cases). None of those adsorbates had F. Against the RPA on its own structures, on Cu, Ru, Mo and TiN, r²SCAN+rVV10 bound molecules more strongly by 0.42 eV on average (44%, in 38 cases), and atoms and radicals by 0.45 eV (12%, in 17). rev-vdW-DF2 did so by 21% and 13%. In 70 random cases, two searches that were at least as thorough as this one differed by over 0.05 eV in five (by up to 1.2 eV, or about 50%), and in a sixth only one of them found a minimum with the molecule whole. So a lower structure is missed in a few per cent or more. In 25 cases, 1.3 to 2 times the area moved the energy by 0.02 eV on average (1%), and 0.19 at most. On ten metallic faces two more held layers moved CO's and O's energies by 0.06 eV on average (2%), and by 0.13 at most.", "adsorption_energy_eV": {"r²SCAN+rVV10": -0.16, "rev-vdW-DF2": -0.13, "vdW-DF2": -0.16}, "agreement": "The 3 functionals agree on the sign. They span 0.03 eV, or 19% of r²SCAN+rVV10's value.", "in_r²SCAN+rVV10": {"geometry": {"about": "A bond here is a distance within 0.4 Å of the sum of two covalent radii, or 0.3 Å with H.", "binding": "No atom of it is within bonding distance of the surface, and it has no ordinary hydrogen bond.", "pair_that_comes_nearest_to_a_bond_ang": {"adsorbate F to surface Al": 3.6}, "height_of_its_lowest_F_over_the_outermost_Al_ang": 3.56, "its_most_changed_bonds_free_and_adsorbed_ang": {"C–F": [[1.324, 1.323], [1.324, 1.325], [1.324, 1.325], [1.324, 1.325]]}, "largest_move_in_the_slab_but_for_H_ang": {"Al": 0.02}, "shortest_distance_to_its_periodic_images_ang": 9.12}, "parts_of_the_energy_eV": {"straining_the_slab": 0.0, "straining_the_adsorbate": 0.0, "joining_the_two_in_those_shapes": -0.16}, "rVV10's_term_within_the_whole_eV": -0.11, "bader_charges_e": {"warning": "Some basins in these runs were ill defined or lay off the nuclei, so these charges are less sure than usual.", "net_on_the_adsorbate's_atoms": -0.04}, "dipole_of_the_free_adsorbate_debye": 0.0, "work_function_clean_and_covered_eV": [4.17, 4.11], "vibrations": {"about": "Harmonic and unscaled. The slab is fixed. Modes against the surface are rough, and those under 100 cm⁻¹ aren't listed.", "free_per_cm": [1242, 1238, 1238, 901, 623, 623, 623, 429, 429], "adsorbed_per_cm": [1242, 1224, 1222, 899, 621, 621, 620, 429, 428], "change_of_zero_point_energy_on_adsorption_eV": 0.0}, "structure": {"about": "In Å, from the slab's nearest atom, with z along the outward normal.", "cell_ang": [[11.281, 0.0, 0.0], [-5.641, 9.77, 0.0], [0.0, 0.0, 24.0]], "adsorbate": ["C -1.44 0.64 4.03", "F -2.51 0.01 3.58", "F -1.45 1.90 3.61", "F -1.43 0.62 5.35", "F -0.35 0.04 3.58"], "nearest_atoms_of_the_slab": ["Al 0.00 0.00 0.00", "Al -2.82 0.00 0.00", "Al -1.41 2.44 0.00", "Al -1.41 -2.44 0.01", "Al -4.23 2.44 0.02", "Al 1.41 2.44 0.02", "Al -4.23 -2.44 0.01", "Al 1.41 -2.44 0.02", "Al -5.64 0.00 0.02", "Al 2.82 0.00 0.02"]}}, "as_the_other_functionals_relaxed_it": {"rev-vdW-DF2": {"lattice_longer_by_percent": 1.3, "distance_from_its_F_to_Al_ang": 3.67}, "vdW-DF2": {"lattice_longer_by_percent": 2.6, "distance_from_its_F_to_Al_ang": 3.69}}, "orbital_levels_from_the_vacuum_eV": {"about": "An empty level within 1.2 eV of the vacuum is left out.", "r²SCAN+rVV10": {"free_adsorbate": {"highest_filled": -10.92}}}, "runs_below": "They are those on the slab with its adsorbate, and any that ran out of memory. The references' had like inputs, and are left out with their warnings. The first steps were stopped after six on purpose, which the DFT code can call a failure.", "run_times": ["relaxations with a learned potential, and not DFT (69 atoms): 19 s on one shared H100.", "search for poses with the learned potential PET-MAD-S 1.6.0 and D3 (69 atoms): 900 s on 16 vCPUs (AMD EPYC).", "r²SCAN+rVV10 first steps from several poses in the DFT code, 3 runs (69 atoms): 124 to 187 s each on 8 vCPUs (AMD EPYC).", "r²SCAN+rVV10 relaxation, 4 runs (69 atoms): 23 to 137 s each on 8 vCPUs (AMD EPYC, Intel Xeon).", "r²SCAN+rVV10 forces at displaced structures, for vibrations, in the DFT code (69 atoms): 1,813 s on 8 vCPUs (Intel Xeon).", "r²SCAN+rVV10 single point, 3 runs (69 atoms): 42 to 112 s each on 8 vCPUs (AMD EPYC).", "rev-vdW-DF2 relaxation (69 atoms): 79 s on 8 vCPUs (Intel Xeon).", "rev-vdW-DF2 single point (69 atoms): 46 s on 8 vCPUs (Intel Xeon).", "vdW-DF2 relaxation (69 atoms): 108 s on 8 vCPUs (Intel Xeon).", "vdW-DF2 single point (69 atoms): 36 s on 8 vCPUs (AMD EPYC)."]}